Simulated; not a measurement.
{"property": "hyperfine couplings of a paramagnetic defect, as ESR and ENDOR would see them", "host": "silicon", "formula": "Si", "defect": "Al on a site of Si next to Au on a site of Si", "symbol": "Al_Si–Au_Si", "charge": 1, "spin_S": "1/2", "method": "Every coupling is calculated by DFT, and not measured, in the plane-wave PAW program VASP 6.6.1 (a patched build), with the tensors as in Szász, Hornos, Marsman and Gali (Phys. Rev. B 88, 075202). Each is under its method's name: the screened hybrid HSE06; DD-PBE0, an unscreened hybrid with a share of 1/ε∞ = 0.089 of exact exchange (with ε∞ from HSE06 in our DFT code); the meta-GGA r²SCAN; or the GGA PBEsol. With less exact exchange a trapped carrier tends to spread further. The cell has 216 sites, on r²SCAN's lattice from our DFT code, with the Γ point alone, a cutoff of 400 eV and the PAW files Al_GW, Au and Si_GW. The starting structure and the spin came from an earlier search over sites, shapes and spins, in r²SCAN and HSE06 in our DFT code. That state was first relaxed more tightly in HSE06 in that program. HSE06 relaxed it at that spin, aiming at forces under 0.05 eV/Å. Each method was then made self-consistent at that one structure and spin, from HSE06's orbitals. To show the one k-point's error, which is probably smaller in the hybrids, PBEsol was also run on a 2×2×2 Monkhorst–Pack mesh. The contact term includes VASP's perturbative term for the core's polarisation at Au, which VASP finds with a GGA's potential in every method. It leaves out the frozen core's polarisation at Al and Si. No quadrupole coupling is given for Au, as the field gradient there depends too much on the PAW file or on spin–orbit coupling. The calculation is scalar-relativistic, with no spin–orbit coupling, and so has no g shift and no orbital term. It has no vibrations either. Nuclear spins, moments and abundances are from EasySpin's table, after Stone (IAEA INDC(NDS)-0658 and 0650).", "lab_check": "For transition-metal guests' own nuclei, the method missed its check against 28 measured couplings: HSE06's median error in a coupling's size was 39%, with 8 within 30%. DD-PBE0's was 39%, r²SCAN's 51% and PBEsol's 48%. Even the 16 d³ and d⁵ ions of V to Fe, which have little orbital moment, were all too small in size in HSE06, by 30 to 57%. The 5 d⁷ and d⁸ ions of Co, Ni and Cu, whose orbital term is left out, were all too large, by 15 to 216%. For nuclei other than transition-metal guests' own, the method passed its check against 73 measured couplings of 45 centres: HSE06's median error in a coupling's size was 7%, with 65 within 30%. DD-PBE0's was 7%, r²SCAN's 10% and PBEsol's 19%. HSE06's median error in 16 measured quadrupole couplings' sizes was 8%, and 58 of 71 centres had the point group of their source's model. Signs weren't checked, and many of the measured values were read from abstracts or from others' tables. Another 8 measured centres have no finished calculation.", "known_error": "In tests in HSE06 on a few centres, the largest coupling of the atom with the most spin changed by up to 7% in a cell twice as large (5 centres, in SiC, AlN, Si₃N₄ and HfO₂), by up to 3% with a higher cutoff and finer grids (9 centres), and by under 1% when relaxed further (10). In the first two of those tests, weaker couplings changed by up to 11% and 6%. All of those were at the Γ point. For five more centres in smaller cells of InGaZnO₄, In₂O₃ and ZnO, three of them at a mean-value point, the higher cutoff and finer grids changed none by over 4%. In narrower gaps the spin reaches further, and the errors are larger: for Se⁺ in Si, in PBEsol, 512 sites on a mesh changed the nearest Si's coupling by about 20%, and a weaker one by over a factor of two. Each PAW file was tested on a few small radicals or free ions, against all-electron X2C in PySCF in the same functional, with the coupling's operator by our own code. Each isotope below has VASP's error in a for the worst test with s-like spin, and for the worst with pure p or d spin, whose a comes from polarisation alone, where there was such a test. Those errors are percentages of the all-electron HSE06 value, and a positive one lies on the side away from zero. With p or d spin, much of r²SCAN's and PBEsol's difference from HSE06 in a is this error in the core's treatment, so b and the atoms' spins compare the functionals more fairly. The field gradients weren't tested in that way. Quadrupole couplings of B, Zn, Ga, Ge and In may be somewhat off. Searching 61 defects again, with three times the random moves, found a lower state at 7 of their 183 stable charges (4%).", "definitions": "Couplings are for H = S·A·I, with the state's whole spin S, and include the sign of the isotope's magnetic moment. The isotropic part a is the contact term. The axial part b is half of the dipolar principal value of largest size, so an axial tensor has a + 2b along its axis and a − b across it. At g = 2, 28.0 MHz splits a line by 1 mT. Vzz is the electric field gradient's principal value of largest size, and η is |Vxx − Vyy|/|Vzz|. In the methods other than HSE06, b and Vzz are from the principal values whose axes lie nearest to HSE06's. An atom's spin is the net spin, in electrons, of all the space that is nearer to it than to any other atom, so a vacancy's is shared among its neighbours. The parts by angular momentum are those within its PAW sphere, which misses much of a diffuse orbital and can take in some of a neighbour's. Places are in Å from the defect's middle. They and the axes are in the Cartesian frame of the primitive cell below. A small v is a vacancy.", "notes": ["In PBEsol on the mesh a level is partly filled, or a filled one lies above an empty one, so there the state isn't a gapped ground state at this spin.", "The quadrupole coupling of Al may be somewhat too small, through its PAW file.", "The energy changes little in HSE06 as the spin is shared otherwise among its atoms, so a real centre may share it otherwise, or show an average."], "structure_in_HSE06": {"in_words": "One Au lies on a 4-fold site of Si, with 3 Si at 2.42 to 2.46 Å and 1 Al at 2.56 Å. One Al lies on a 4-fold site of Si, with 3 Si at 2.43 to 2.44 Å and 1 Au at 2.56 Å. Those two atoms are 2.56 Å apart.", "atoms_as_element_x_y_z_spin": ["Au 0.72 -0.78 0.72 0.14", "Al -0.72 0.78 -0.72 0.01", "Si -0.85 -1.97 2.12 0.16", "Si 2.12 -1.97 -0.85 0.16", "Si 0.74 2.14 -2.11 0.03", "Si -2.11 2.14 0.74 0.03", "Si -2.10 -0.69 -2.10 0.00", "Si 2.04 0.82 2.04 0.02"]}, "spin_on_all_atoms_by_element": {"HSE06": {"Al": 0.01, "Au": 0.14, "Si": 0.85}, "DD-PBE0": {"Al": 0.02, "Au": 0.12, "Si": 0.86}, "r²SCAN": {"Al": 0.01, "Au": 0.13, "Si": 0.86}, "PBEsol": {"Al": 0.02, "Au": 0.11, "Si": 0.88}, "PBEsol on the mesh": {"Al": 0.02, "Au": 0.14, "Si": 0.84}}, "isotopes": {"¹⁹⁷Au": {"I": "3/2", "γ/2π_MHz/T": 0.741, "Q_barn": 0.547, "natural_abundance_percent": 100.0, "tests_on_radicals": {"with pure d spin": {"all_electron_a_in_HSE06_MHz": -179, "VASP's_error_percent": {"HSE06": -9, "PBEsol": 14}}, "with s-like spin": {"all_electron_a_in_HSE06_MHz": 2786, "VASP's_error_percent": {"HSE06": 5, "r²SCAN": 8, "PBEsol": 12}}, "VASP's_error_in_b_in_HSE06_percent": 25}}, "²⁷Al": {"I": "5/2", "γ/2π_MHz/T": 11.103, "Q_barn": 0.1466, "natural_abundance_percent": 100.0, "tests_on_radicals": {"with s-like spin": {"all_electron_a_in_HSE06_MHz": 640, "VASP's_error_percent": {"HSE06": -1, "r²SCAN": -5, "PBEsol": 0}}, "with pure p spin": {"all_electron_a_in_HSE06_MHz": -118, "VASP's_error_percent": {"HSE06": 4, "r²SCAN": 11, "PBEsol": -4}}, "VASP's_error_in_b_in_HSE06_percent": 0}}, "²⁹Si": {"I": "1/2", "γ/2π_MHz/T": -8.465, "natural_abundance_percent": 4.6832, "tests_on_radicals": {"with s-like spin": {"all_electron_a_in_HSE06_MHz": -416, "VASP's_error_percent": {"HSE06": 1, "r²SCAN": -5, "PBEsol": 2}}, "with pure p spin": {"all_electron_a_in_HSE06_MHz": -145, "VASP's_error_percent": {"HSE06": 3, "r²SCAN": -15, "PBEsol": 8}}, "VASP's_error_in_b_in_HSE06_percent": -1}}}, "about_the_shells": "No symmetry was imposed on the runs. The approximate point group has those of the crystal's operations that keep the nearby atoms within 0.07 Å (0.2 Å in a flexible network, if its bonds match), and the main spins and their couplings within 15%, in HSE06 or on a mesh if one was run. Spins and tensors are averaged over it, since the supercell and its k-point often have less symmetry than the defect. Where they split like nuclei by more than that, the group found is too low. A shell is the nuclei of one element that lie about as far from the defect's middle and whose principal values match within about 5% of the largest, by symmetry or by chance. Its values are their mean, and its place, neighbours and axis are those of one of them. Only the defect's own atoms, those with the most spin and the most strongly coupled are given, and none that lies nearly as close to the defect's image in the next cell. The values are for one frozen structure, whose spin can be gathered on fewer atoms than ESR finds. A real centre that hops or tunnels between like distortions shows their average, and one on another of the host's sites may differ.", "approximate_point_group": "Cs", "shells": [{"nucleus": "¹⁹⁷Au", "count": 1, "role": "the defect's own", "place_Å": "0.72 -0.78 0.72", "from_the_nearest_atom_with_the_most_spin_Å": 2.42, "neighbours": "3 Si at 2.42 to 2.46 Å and 1 Al at 2.56 Å", "spin_on_each_atom": {"HSE06": 0.139, "DD-PBE0": 0.123, "r²SCAN": 0.126, "PBEsol": 0.106, "PBEsol on the mesh": 0.135}, "spin_in_its_sphere_in_HSE06": {"s": -0.004, "p": 0.079, "d": 0.018}, "isotropic_a_MHz": {"HSE06": -41.4, "DD-PBE0": -28.2, "r²SCAN": -39.4, "PBEsol": -13.7, "PBEsol on the mesh": -16.9}, "core's_part_of_a_in_HSE06_MHz": -1.02, "axial_b_MHz": {"HSE06": 16.2, "DD-PBE0": 13.9, "r²SCAN": 14.0, "PBEsol": 11.6, "PBEsol on the mesh": 7.55}, "principal_values_in_HSE06_MHz": [-61.2, -53.9, -8.98], "axis_of_b_in_HSE06": "0.71 0.00 -0.71"}, {"nucleus": "²⁷Al", "count": 1, "role": "the defect's own", "place_Å": "-0.72 0.78 -0.72", "from_the_nearest_atom_with_the_most_spin_Å": 3.95, "neighbours": "3 Si at 2.43 to 2.44 Å and 1 Au at 2.56 Å", "spin_on_each_atom": {"HSE06": 0.013, "DD-PBE0": 0.017, "r²SCAN": 0.014, "PBEsol": 0.019, "PBEsol on the mesh": 0.02}, "spin_in_its_sphere_in_HSE06": {"s": -0.001, "p": 0.002, "d": 0.003}, "isotropic_a_MHz": {"HSE06": -12.3, "DD-PBE0": -9.42, "r²SCAN": -9.96, "PBEsol": -4.76, "PBEsol on the mesh": -4.39}, "axial_b_MHz": {"HSE06": 1.75, "DD-PBE0": 1.85, "r²SCAN": 1.7, "PBEsol": 1.92, "PBEsol on the mesh": 0.98}, "principal_values_in_HSE06_MHz": [-14.8, -13.4, -8.83], "axis_of_b_in_HSE06": "0.71 0.00 -0.71", "quadrupole_coupling_eQVzz/h_MHz": {"HSE06": 18.6, "DD-PBE0": 17.0, "r²SCAN": 16.6, "PBEsol": 15.3, "PBEsol on the mesh": 15.8}, "η_in_HSE06": 0.09}, {"nucleus": "²⁹Si", "count": 2, "role": "the one with the most spin in HSE06", "place_Å": "-0.85 -1.97 2.12", "neighbours": "3 Si at 2.33 to 2.36 Å and 1 Au at 2.42 Å", "spin_on_each_atom": {"HSE06": 0.163, "DD-PBE0": 0.139, "r²SCAN": 0.144, "PBEsol": 0.115, "PBEsol on the mesh": 0.112}, "spin_in_its_sphere_in_HSE06": {"s": 0.005, "p": 0.065, "d": 0.002}, "isotropic_a_MHz": {"HSE06": -39.2, "DD-PBE0": -32.2, "r²SCAN": -42.8, "PBEsol": -29.1, "PBEsol on the mesh": -31.0}, "axial_b_MHz": {"HSE06": -21.6, "DD-PBE0": -18.3, "r²SCAN": -18.9, "PBEsol": -14.9, "PBEsol on the mesh": -13.6}, "principal_values_in_HSE06_MHz": [-82.3, -18.3, -16.9], "axis_of_b_in_HSE06": "0.62 0.49 -0.61"}, {"nucleus": "²⁹Si", "count": 2, "place_Å": "-2.11 2.14 0.74", "from_the_nearest_atom_with_the_most_spin_Å": 4.52, "neighbours": "3 Si at 2.34 to 2.37 Å and 1 Al at 2.43 Å", "spin_on_each_atom": {"HSE06": 0.028, "DD-PBE0": 0.029, "r²SCAN": 0.03, "PBEsol": 0.029, "PBEsol on the mesh": 0.024}, "spin_in_its_sphere_in_HSE06": {"s": 0.002, "p": 0.013}, "isotropic_a_MHz": {"HSE06": -11.7, "DD-PBE0": -10.5, "r²SCAN": -14.4, "PBEsol": -10.6, "PBEsol on the mesh": -11.0}, "axial_b_MHz": {"HSE06": -4.32, "DD-PBE0": -4.35, "r²SCAN": -4.39, "PBEsol": -4.21, "PBEsol on the mesh": -3.3}, "principal_values_in_HSE06_MHz": [-20.3, -7.42, -7.25], "axis_of_b_in_HSE06": "0.63 -0.47 -0.62"}, {"nucleus": "²⁹Si", "count": 2, "place_Å": "-3.48 -1.97 4.77", "from_the_nearest_atom_with_the_most_spin_Å": 3.74, "neighbours": "4 Si at 2.35 to 2.36 Å", "spin_on_each_atom": {"HSE06": 0.029, "DD-PBE0": 0.028, "r²SCAN": 0.029, "PBEsol": 0.027, "PBEsol on the mesh": 0.02}, "spin_in_its_sphere_in_HSE06": {"s": 0.001, "p": 0.013, "d": 0.001}, "isotropic_a_MHz": {"HSE06": -10.7, "DD-PBE0": -9.74, "r²SCAN": -14.1, "PBEsol": -10.3, "PBEsol on the mesh": -12.0}, "axial_b_MHz": {"HSE06": -4.36, "DD-PBE0": -4.12, "r²SCAN": -4.2, "PBEsol": -3.77, "PBEsol on the mesh": -2.62}, "principal_values_in_HSE06_MHz": [-19.4, -6.6, -6.08], "axis_of_b_in_HSE06": "-0.64 -0.42 0.64"}, {"nucleus": "²⁹Si", "count": 2, "caution": "Some of these results are doubtful; see the notes after them.", "place_Å": "-3.45 -4.69 2.02", "from_the_nearest_atom_with_the_most_spin_Å": 3.76, "neighbours": "4 Si at 2.35 to 2.37 Å", "spin_on_each_atom": {"HSE06": 0.015, "DD-PBE0": 0.015, "r²SCAN": 0.015, "PBEsol": 0.014, "PBEsol on the mesh": 0.016}, "spin_in_its_sphere_in_HSE06": {"s": 0.001, "p": 0.007}, "isotropic_a_MHz": {"HSE06": -6.38, "DD-PBE0": -5.45, "r²SCAN": -7.79, "PBEsol": -5.19, "PBEsol on the mesh": -12.2}, "axial_b_MHz": {"HSE06": -2.39, "DD-PBE0": -2.25, "r²SCAN": -2.3, "PBEsol": -2.05, "PBEsol on the mesh": -2.07}, "principal_values_in_HSE06_MHz": [-11.2, -4.09, -3.88], "axis_of_b_in_HSE06": "0.62 0.54 -0.58", "notes_on_the_results": {"caution": ["Between the one k-point and the mesh, PBEsol differs by over a third in this shell's largest hyperfine coupling, so every method is rough there."]}}, {"nucleus": "²⁹Si", "count": 2, "place_Å": "4.74 -4.68 -0.73", "from_the_nearest_atom_with_the_most_spin_Å": 3.77, "neighbours": "4 Si at 2.35 to 2.37 Å", "spin_on_each_atom": {"HSE06": 0.016, "DD-PBE0": 0.015, "r²SCAN": 0.015, "PBEsol": 0.014, "PBEsol on the mesh": 0.012}, "spin_in_its_sphere_in_HSE06": {"s": 0.001, "p": 0.007}, "isotropic_a_MHz": {"HSE06": -6.33, "DD-PBE0": -5.5, "r²SCAN": -7.75, "PBEsol": -5.44, "PBEsol on the mesh": -7.88}, "axial_b_MHz": {"HSE06": -2.4, "DD-PBE0": -2.24, "r²SCAN": -2.28, "PBEsol": -2.04, "PBEsol on the mesh": -1.58}, "principal_values_in_HSE06_MHz": [-11.1, -3.99, -3.87], "axis_of_b_in_HSE06": "0.64 -0.54 -0.55"}, {"nucleus": "²⁹Si", "count": 2, "place_Å": "-2.16 -0.57 3.43", "from_the_nearest_atom_with_the_most_spin_Å": 2.33, "neighbours": "4 Si at 2.33 to 2.35 Å", "spin_on_each_atom": {"HSE06": 0.03, "DD-PBE0": 0.029, "r²SCAN": 0.027, "PBEsol": 0.028, "PBEsol on the mesh": 0.022}, "spin_in_its_sphere_in_HSE06": {"p": 0.01, "d": 0.003}, "isotropic_a_MHz": {"HSE06": -1.78, "DD-PBE0": -1.99, "r²SCAN": -6.05, "PBEsol": -3.16, "PBEsol on the mesh": -4.94}, "axial_b_MHz": {"HSE06": -4.1, "DD-PBE0": -3.82, "r²SCAN": -3.8, "PBEsol": -3.43, "PBEsol on the mesh": -2.46}, "principal_values_in_HSE06_MHz": [-9.99, 2.87, 1.77], "axis_of_b_in_HSE06": "0.71 -0.23 -0.66"}], "agreement_between_methods": {"about": "Each is against HSE06. The overlap is 1 − Σ|s − s′|/Σ(|s| + |s′|) over all atoms, and is 1 where their spins are the same. The counts and the mean are over the shells above that have a principal value of 5 MHz or more in HSE06, and the mean is of the changes' sizes, in the principal value whose axis lies nearest to that of HSE06's largest.", "DD-PBE0": {"overlap_of_the_atoms'_spins": 0.93, "shells_with_the_same_sign_of_a": "8 of 8", "same_strongest_shell": true, "mean_change_in_the_largest_principal_value_percent": 12}, "r²SCAN": {"overlap_of_the_atoms'_spins": 0.93, "shells_with_the_same_sign_of_a": "8 of 8", "same_strongest_shell": true, "mean_change_in_the_largest_principal_value_percent": 14}, "PBEsol": {"overlap_of_the_atoms'_spins": 0.85, "shells_with_the_same_sign_of_a": "8 of 8", "same_strongest_shell": true, "mean_change_in_the_largest_principal_value_percent": 23}}, "host_crystal": {"space_group": "Fd-3m", "primitive_cell_Å": ["0.0000 2.7221 -2.7221", "-2.7221 -2.7221 0.0000", "0.0000 2.7221 2.7221"], "supercell_matrix": [[-3, -6, -3], [-3, 0, 3], [-3, 0, -3]], "nearest_image_Å": 16.3}, "run_times": ["a rough start in PBEsol or PBEsol+U, an HSE06 relaxation, and the couplings in HSE06 and then in the three other methods, and in PBEsol on a mesh, in VASP (216 atoms): 5,388 s on 32 vCPUs (Intel Xeon)."]}